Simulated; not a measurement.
{"formula": "CoSbAsO6", "space_group": "P-31c", "property": "orbital make-up of the electronic states", "method": {"name": "r²SCAN+U (U = 2.3 eV on Co), with Löwdin's projections of the states", "program": "our DFT code", "known_error": "In our tests on eleven compounds of Cr to Ni, VASP's U, which acts on other orbitals than our DFT code's, gave the d states 1 to 9 points more of the valence edge, in one made the lowest empty state another band's, and moved the d states' centre up by up to 0.4 eV and the anion's p down by up to 0.6 in the five where those were compared, while another choice of orbitals often changes a share by 10 to 60% of itself."}, "notes": ["Our DFT code projects the states on free atoms' orbitals, made orthogonal by Löwdin's method, and our own script averages over energy, so counts and shares are approximate.", "A shell's centre is the mean energy of the middle 80% of its filled states, over all its element's atoms, and its marks are the means around their 10% and 90% points. Its count includes its share of the bonds, so a formally empty shell has one too.", "What a shell has below the lowest energy that is counted, as in the 2s bands of N, O and F, is left out, so its count can be short.", "Energies are from the valence-band top, and states are counted down to −12 eV, or −17 for Sb 5s and As 4s. A shell may have gaps between its marks, so its centre is a mean and needn't be a level. Weight in a distant band can pull a mark far out, and the centre too.", "The U lowers the filled states of the shell that it acts on and raises the empty ones, so these figures depend on its size.", "The shares of the highest filled and the lowest empty state are means over any states that are degenerate with them. Those within 0.3 eV can differ, since a flatter band nearby can outweigh that state.", "These states are calculated without spin–orbit coupling, which would split Sb 5p.", "The remaining notes are on the crystal's structure and ground state.", "In our tests on oxides, the gap in r²SCAN with a U missed measured ones by 0.5 eV on average, and was about as often too wide as too narrow.", "r²SCAN+U can choose the wrong magnetic order, or give one to a crystal that really has none."], "caution": "Some of these results are doubtful; see the notes after them.", "values": {"filled_shells": {"Co 3d": {"electrons_per_atom": 7.1, "centre_eV": -2.22, "lower_mark_eV": -4.7, "upper_mark_eV": -0.2}, "Sb 5s": {"electrons_per_atom": 0.7, "centre_eV": -8.38, "lower_mark_eV": -10.4, "upper_mark_eV": -6.4}, "Sb 5p": {"electrons_per_atom": 1.1, "centre_eV": -5.0, "lower_mark_eV": -6.6, "upper_mark_eV": -2.7}, "As 4s": {"electrons_per_atom": 0.7, "centre_eV": -9.84, "lower_mark_eV": -10.6, "upper_mark_eV": -7.6}, "As 4p": {"electrons_per_atom": 1.1, "centre_eV": -5.73, "lower_mark_eV": -6.6, "upper_mark_eV": -3.6}, "O 2p": {"electrons_per_atom": 5.0, "centre_eV": -3.02, "lower_mark_eV": -6.7, "upper_mark_eV": -0.7}}, "shares_within_0.3_eV_of_the_valence_band_top_percent": {"Co 3d": 61, "O 2p": 37, "the rest": 1}, "shares_within_0.3_eV_of_the_conduction_band_bottom_percent": {"O 2p": 20, "Sb 5s": 19, "As 4s": 16, "Co 3d": 1, "the rest": 44}, "shares_of_the_highest_filled_state_percent": {"Co 3d": 54, "O 2p": 45, "the rest": 1}, "shares_of_the_lowest_empty_state_percent": {"Sb 5s": 19, "O 2p": 16, "As 4s": 16, "Co 3d": 1, "the rest": 48}}, "structure": {"cell": {"a": 5, "c": 8.946}, "sites": [["Co", "2b", 0, 0, 0], ["Sb", "2c", "1/3", "2/3", 0.25], ["As", "2d", "2/3", "1/3", 0.25], ["O", "12i", 0.0215, 0.3685, 0.6346]], "relaxed_in": "r²SCAN+U (U = 2.3 eV on Co)", "starting_structure": "a calculated one from the Alexandria database"}, "ground_state": {"method": "r²SCAN+U", "program": "our DFT code", "energy_above_hull_meV_per_atom": 55, "magnetic_order": "antiferromagnetic"}, "notes_on_the_results": {"notes": ["The rest of the states lies in shells that aren't named, such as most elements' outer s, or in no orbital, as between the atoms. At the conduction-band bottom it is so large that the named shells are a poor description. Most metals' empty p shells aren't projected on, so their neighbours' counts and shares take in part of that weight.", "The remaining notes are on the crystal's structure and ground state.", "The electrons with a U may settle in several states, and this is the lowest that a search found in this cell."]}, "run_times": {"this_property": ["Our DFT code, r²SCAN+U single point with density of states (18 atoms, 108 k-points, 1,183-point k-mesh for the density of states, spin-polarised): 39 s on 16 vCPUs (AMD EPYC)."]}}